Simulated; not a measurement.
{"formula": "C12H19Cl2N3OPd", "space_group": "P-1", "property": "band gap", "method": {"name": "HSE06, without phonons or spin–orbit coupling, but for the values that name the coupling", "program": "dft", "known_error": "In our tests on crystals of molecules or rare-gas atoms, HSE06's gap was 2 to 4.6 eV narrower than our G₀W₀'s and 3.8 narrower than one measured band gap, though 0.3 above one edge of absorption."}, "notes": ["If this gap lies between the filled and the empty d levels of Pd, excitations within that shell can absorb light far below it.", "HSE06's band edges were sought on its k-mesh, at points where the ground state's bands lie at or near their edges, and where its own levels pointed to a narrower gap. So a place that symmetry doesn't fix is usually taken from those bands, and is only rough.", "Coordinates of k are in the reciprocal axes of the conventional cell."], "structure": {"cell": {"a": 8.693, "b": 8.842, "c": 11.066, "alpha": 69.69, "beta": 79.36, "gamma": 69.45}, "sites": [["N", "2i", 0.0028, 0.1793, 0.106], ["N", "2i", 0.1601, 0.6006, 0.0186], ["N", "2i", 0.4683, 0.2532, 0.3657], ["H", "2i", -0.0342, 0.2667, 0.3165], ["H", "2i", 0.0174, 0.4624, 0.8254], ["H", "2i", 0.043, 0.9825, 0.7177], ["H", "2i", 0.0824, 0.8494, 0.1333], ["H", "2i", 0.1309, 0.693, 0.3645], ["H", "2i", 0.1276, 0.2677, 0.5156], ["H", "2i", 0.1275, 0.9082, 0.4756], ["H", "2i", 0.206, 0.3988, 0.5649], ["H", "2i", 0.2279, 0.1766, 0.9833], ["H", "2i", 0.2655, 0.9014, 0.1111], ["H", "2i", 0.2776, 0.1051, 0.2264], ["H", "2i", 0.2691, 0.3803, 0.1596], ["H", "2i", 0.3077, 0.6179, 0.2687], ["H", "2i", 0.2745, 0.1749, 0.6365], ["H", "2i", 0.3059, 0.967, 0.46], ["H", "2i", 0.364, 0.3937, 1.0009], ["H", "2i", 0.3936, 0.5152, 0.0885], ["H", "2i", 0.3809, 0.6686, 0.4562], ["H", "2i", 0.4424, 0.7984, 0.3076], ["Pd", "2i", 0.3392, 0.7381, 0.7736], ["C", "2i", 0.0052, 0.6229, 0.0815], ["C", "2i", 0.0666, 0.0368, 0.2195], ["C", "2i", 0.098, 0.2387, 0.9969], ["C", "2i", 0.1637, 0.8771, 0.1815], ["C", "2i", 0.1557, 0.7214, 0.9035], ["C", "2i", 0.1703, 0.0817, 0.2909], ["C", "2i", 0.2326, 0.7285, 0.299], ["C", "2i", 0.2346, 0.2773, 0.5471], ["C", "2i", 0.233, 0.9324, 0.4093], ["C", "2i", 0.3062, 0.4641, 0.0697], ["C", "2i", 0.335, 0.7743, 0.3708], ["C", "2i", 0.3645, 0.264, 0.4464], ["O", "2i", 0.0833, 0.2335, 0.3248], ["Cl", "2i", 0.2972, 0.5294, 0.7146], ["Cl", "2i", 0.3783, 0.9401, 0.8421]], "relaxed_in": "r²SCAN+rVV10", "starting_structure": "a measured one from the Crystallography Open Database"}, "values": {"band_gap_eV": 4.16, "gap_type": "indirect", "valence_top_at": "zone-boundary point k = (0.5, 0.5, 0.5)", "conduction_bottom_at": "zone-boundary point k = (0.5, 0, 0.5)", "least_direct_gap_eV": 4.24, "least_direct_gap_at": "near k = (0.45, 0.06, 0.48)", "band_gap_with_spin_orbit_eV": 4.12}, "ground_state": {"method": "r²SCAN+rVV10", "program": "dft", "energy_above_hull_meV_per_atom": 192, "band_gap_eV": 2.95, "magnetic_order": "none"}, "notes_on_the_results": {"notes": ["The gap with spin–orbit coupling is HSE06's, less the 0.04 eV that the coupling takes from the gap in r²SCAN on this structure.", "The remaining notes are on the crystal's structure and ground state.", "Its volume ends 7% smaller than in the measured structure from which it began. The calculation leaves out thermal and zero-point expansion."]}, "run_times": {"this_property": ["HSE06 single point with band energies (76 atoms, 12 k-points, bands at 8 k-points): 56 s on 32 vCPUs (Intel Xeon).", "r²SCAN single point, 2 runs (76 atoms): 8 s (18 k-points) and 21 s (60 k-points) on 16 vCPUs (AMD EPYC).", "r²SCAN single point with band energies, 3 runs (76 atoms, 18 k-points): from 15 s (bands at 30 k-points) to 59 s (bands at 46 k-points) on 16 vCPUs, summing to 1.7 min.", "r²SCAN+SOC single point with band energies (76 atoms, 18 k-points, with a search for the band edges over many further k-points): 27 s on 16 vCPUs (AMD EPYC).", "Together these used 72 vCPU-minutes.", "Of these, the runs added for a study of the band edges with spin–orbit coupling (methods run: r²SCAN, r²SCAN+SOC) used 42 vCPU-minutes.", "A calculation may also rest on runs that weren't added for it."]}}